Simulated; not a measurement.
{"formula": "AgSn2TeS3", "space_group": "R-3m", "property": "surface energy and band edges", "of": {"face": "(1 0 -1 1)", "terminations": ["Sn, with Ag at 0.48 Å beneath it as cut", "Ag, with TeS2 at 1.11 Å beneath it as cut"]}, "method": {"name": "r²SCAN+rVV10 on a slab", "program": "dft"}, "notes": ["The cut breaks 3.6 Ag–S (2.45 Å), 3.6 Sn–S (2.58 Å) and 1.8 Sn–Te (2.95 Å) bonds per nm², besides 1.8 Ag–Ag (3.00 Å) contacts, for the two new faces together.", "The slab's two sides differ, so its energy and stress are their means, and any pair of numbers is in the order of the terminations.", "The slab is bare and stoichiometric. A learned potential (PET-OMat) chose its cut.", "The values leave out spin–orbit coupling.", "The remaining notes are on the crystal's structure and ground state.", "r²SCAN+rVV10 puts Cu's and Ag's filled d levels too high, so such a compound's gap is typically 0.6 to 1.1 eV too narrow, and can close."], "caution": "Some of these results are doubtful; see the notes after them.", "values": {"mean_surface_energy_J_per_m2": null, "ionisation_energy_eV": null, "electron_affinity_eV": null}, "structure": {"cell": {"a": 7.841, "c": 20.267}, "sites": [["Ag", "6c", 0, 0, 0.4261], ["Sn", "3a", 0, 0, 0], ["Sn", "9d", 0.5, 0, 0.5], ["Te", "6c", 0, 0, 0.2597], ["S", "18h", 0.153, 0.847, 0.0982]], "relaxed_in": "r²SCAN+rVV10", "starting_structure": "a calculated one from the Alexandria database", "slab": {"atoms": 42, "thickness_A": 19.3, "surface_cell": {"a": 7.84, "b": 8.13, "gamma": 118.8}}}, "ground_state": {"method": "r²SCAN+rVV10", "program": "dft", "energy_above_hull_meV_per_atom": 60, "magnetic_order": "none"}, "notes_on_the_results": {"notes": ["As cut, the slab seems to have an electric field inside, from a polar cut or from charge that passes between its sides, and it wasn't relaxed. Another termination of this face needn't have one. Such a field tilts a slab's levels, and makes its energy depend on its thickness. So its figures are unreliable, and none is given as a value."], "on_the_method": {"known_error": "None applies, since it gives no value."}}, "run_times": {"this_property": ["The learned potential PET-OMat, first guess at the structure, which DFT may not use (14 atoms): 14 s on 4 vCPUs (AMD EPYC).", "The learned potential PET-OMat, screening and relaxations of candidate slabs, 3 runs (at most 128 atoms): from 99 s (1 face) to 6.5 min (13 faces) on 16 vCPUs, summing to 11 min.", "r²SCAN+rVV10 relaxation in a fixed cell, 6 runs (cell with vacuum): from 56 s (56 atoms, 6 k-points, 7 steps) to 9.6 min (140 atoms, 4 k-points, 10 steps) on 16 vCPUs, summing to 22 min.", "r²SCAN+rVV10 single point, 19 runs: from 14 s (28 atoms, 60 k-points) to 6.0 min (70 atoms, 28 k-points, cell with vacuum) on 16 vCPUs, summing to 30 min.", "r²SCAN+rVV10 single point, 2 runs (14 atoms): 37 s (96 k-points) and 51 s (160 k-points) on 4 vCPUs (Intel Xeon).", "r²SCAN+rVV10 single point with band energies, 3 runs (cell with vacuum): from 96 s (84 atoms, 12 k-points, bands at 14 k-points) to 11 min (140 atoms, 6 k-points, bands at 14 k-points) on 16 vCPUs, summing to 19 min.", "r²SCAN+rVV10 single point with band energies, 2 runs (14 atoms, bands at 1 k-point): 12 s (50 k-points) and 13 s (4×4×4 k-mesh) on 4 vCPUs (Intel Xeon).", "HSE06 single point with band energies (14 atoms, 50 k-points, bands at 1 k-point): 49 s on 16 vCPUs (Intel Xeon).", "HSE06 single point (14 atoms, 50 k-points): 90 s on 16 vCPUs (AMD EPYC).", "HSE06 single point, 2 runs (cell with vacuum): 5.3 min (56 atoms, 6 k-points) and 8.6 min (84 atoms, 4 k-points) on 16 vCPUs (AMD EPYC).", "Together these used 26 vCPU-hours.", "These runs were for 6 cuts of its faces together."]}}